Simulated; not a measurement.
{"material": "amorphous Si₇₅Al₁₆B₉ oxynitride with 55% N", "nominal_atomic_percent": {"Al": 6.48, "B": 3.64, "N": 32.74, "O": 26.79, "Si": 30.36}, "how_its_cells_were_made": "The learned potential PET-MAD-S 1.6 cooled 6 melts of about 100 atoms (starting temperature 3700 to 4300 K) at 100 to 120 K/ps, with its pressure corrected to DFT's, to 45% of their starting temperature, and then to 300 K in a few ps. VASP, in r²SCAN+rVV10 without spin, then relaxed each glass's atoms and volume at 0 K. Springs kept the hot anions from pairing. So fast a quench leaves more disorder than a real glass has, and the composition may really crystallise or unmix.", "caution": "Some of these results are doubtful; see the notes after them.", "cells": 6, "density": {"method": "The volume that VASP's r²SCAN+rVV10 gave after the learned potential's quench.", "known_error": "It was 4% from the measured density (root mean square) in 45 oxide glasses and dense films.", "g_per_cm3": 2.73}, "thermal_conductivity": {"method": "Calculated by the harmonic theory of Allen and Feldman, in r²SCAN+rVV10 without spin, by our plane-wave PAW DFT code. That relaxed each cell's atoms again at its volume, to 0.003 eV/Å, and found its force constants by perturbation theory, at 500 eV and Γ. They were interpolated to 4×4×4 wavevectors, with the long-ranged forces of the Born charges. A mode's diffusivity sums its couplings to the others by the heat flux, and we gave that sum's delta function a Gaussian's standard deviation of 1.7 to 1.8 meV, which is four spacings of the lower half of the modes. The modes have Bose–Einstein statistics, and the structure is frozen at every temperature. Anharmonicity, the long free paths of sound waves, any electrons' heat and a film's interfaces are left out.", "known_error": "It usually reads low, and it failed its check on films. For about 55 bulk oxide glasses at room temperature, it gave a median 0.8 of the measured value, and 0.65 to 1.1 for eight in ten. About a quarter of those were measured as diffusivities, which we multiplied by our own heat capacities. For 19 oxide and nitride films the median was 0.8 too, but that range was 0.5 to 1.6, and it predicted the changes between one laboratory's films no better than assuming none. In–Zn and In–Ga–Zn oxides read 0.45 to 0.75, and no oxide of Hf or Zr could be checked. Other temperatures are nearly unchecked, and the cold values can be much lower still, as Si₃N₄'s was at 100 K.", "numerical_tests": "In tests on three to fourteen oxide cells each, other k-points, a higher cutoff or HSE06 moved the value at 300 K by under 2%. Twice the atoms moved Al₂O₃'s by 2%, and SiO₂'s by −1 ± 8%. VASP's force constants, with our own sum, agreed within 3% in two cells.", "cautions": ["Some of these results are doubtful; see the notes after them."], "at_300_k_w_per_m_k": 1.15, "its_standard_error_over_the_cells": 0.03, "by_cell_at_300_k_w_per_m_k": {"1": 1.25, "2": 1.2, "3": 1.07, "4": 1.09, "5": 1.11, "6": 1.16}, "thermal_diffusivity_at_300_k_mm2_per_s": 0.579, "by_temperature_w_per_m_k": {"100 K": 0.451, "150 K": 0.704, "200 K": 0.895, "250 K": 1.04, "300 K": 1.15, "400 K": 1.29, "500 K": 1.38, "600 K": 1.44}, "notes_on_the_results": {"cautions": ["In cells 1, 2, 3, 5 and 6, halving or doubling the Gaussian changes the value at 100 K by 10 to 12%."]}}, "minimum_thermal_conductivity": {"method": "Cahill and Pohl's formula, for comparison, with the speeds of sound from Voigt's averages of VASP's r²SCAN+rVV10 elastic constants. For those a learned potential proposed how the ions follow a strain.", "known_error": "For about 75 oxides and nitrides, the value at 300 K was a median 1.0 times the measured one, and 0.7 to 1.6 for eight in ten. Such cells' Young's moduli average about a fifth under the measured ones, so the speeds are probably a tenth low.", "longitudinal_and_transverse_speeds_km_per_s": [8.42, 4.88], "at_300_k_w_per_m_k": 1.4, "at_high_temperature_w_per_m_k": 1.9}, "thermodynamics": {"method": "Our harmonic sums over the same r²SCAN+rVV10 modes of our DFT code, at constant volume.", "known_error": "They weren't checked against measurements. They leave out anharmonicity, expansion, the glass transition and the configurational entropy.", "heat_capacity_j_per_g_k": {"100 K": 0.2, "150 K": 0.356, "200 K": 0.498, "250 K": 0.62, "300 K": 0.724, "400 K": 0.882, "500 K": 0.987, "600 K": 1.06}, "vibrational_entropy_at_300_k_j_per_k_and_mole_of_atoms": 11.3, "zero_point_energy_mev_per_atom": 109.0}, "vibrations": {"method": "Our sums over the same harmonic r²SCAN+rVV10 modes and Allen–Feldman diffusivities of our DFT code, with the cells pooled. A participation ratio is 1 where all atoms share a mode's energy equally.", "known_error": "They weren't checked against measurements. In four cells of various glasses, VASP's wavenumbers agreed within about 5 cm⁻¹ (root mean square). So small a cell describes the lowest band poorly, and overstates a localised mode's participation ratio.", "columns": ["per cent of the modes", "their mean diffusivity in mm²/s", "per cent of the conductivity at 300 K", "their mean participation ratio at Γ", "per cent of the infrared intensity at Γ, by the Born charges of every cell"], "by_wavenumber_per_cm": {"0 to 100": [1.8, 1.598, 8.8, 0.32, 0.1], "100 to 200": [9.0, 0.844, 22.0, 0.45, 0.6], "200 to 300": [12.3, 0.701, 23.3, 0.45, 1.5], "300 to 400": [13.0, 0.595, 18.8, 0.47, 3.6], "400 to 500": [11.4, 0.469, 11.3, 0.46, 6.6], "500 to 600": [8.1, 0.411, 5.9, 0.41, 5.6], "600 to 700": [8.4, 0.34, 4.1, 0.36, 7.2], "700 to 800": [8.3, 0.246, 2.3, 0.3, 11.1], "800 to 900": [7.6, 0.202, 1.4, 0.22, 17.6], "900 to 1000": [6.8, 0.209, 1.0, 0.19, 17.1], "1000 to 1100": [6.1, 0.243, 0.8, 0.17, 13.8], "1100 to 1200": [4.3, 0.225, 0.4, 0.11, 7.7], "1200 to 1300": [1.7, 0.121, 0.1, 0.06, 2.9], "1300 to 1400": [0.8, 0.079, 0.0, 0.03, 2.7], "1400 to 1500": [0.4, 0.082, 0.0, 0.02, 1.3], "1500 to 1600": [0.1, 0.027, 0.0, 0.02, 0.4], "1900 to 2000": [0.1, 0.009, 0.0, 0.02, 0.2]}}, "dielectric_response": {"method": "Perturbation theory in r²SCAN+rVV10 by our DFT code, on a shifted 2×2×2 mesh, with the ions' part from the harmonic modes at Γ. One soft mode can dominate that part in a cell, so these are medians over every cell.", "known_error": "These weren't themselves checked against measurements. In 356 oxide cells both constants were a median 2% above those of a method in VASP, whose static constant erred by about 25% against measured oxides. That one was 1.6 to 1.8 times too high for five of nine films with much La or Zr, and only 0.4 to 0.6 of the four highest measured constants, those of Nb₂O₅, SrTa₂O₆, LaLuO₃ and a bismuth borate.", "electronic_dielectric_constant": 3.22, "static_dielectric_constant": 6.71, "mean_born_charges_e": {"Al": 2.77, "B": 2.12, "N": -2.21, "O": -1.89, "Si": 3.21}}, "notes_on_the_results": {"caution": ["In these cells, as last relaxed in r²SCAN+rVV10 by our DFT code, boron has only two neighbours within 2 Å at 1 of 22 sites. The learned potential's fast quench often leaves such atoms, which a real glass needn't have. In r²SCAN+rVV10, cells with them typically have a harmonic mode at 1,800 to 2,100 cm⁻¹, which cells without them lack."]}, "run_times": ["r²SCAN+rVV10 relaxation, perturbation theory with a field and Allen–Feldman sums in our DFT code, 6 runs (96 to 104 atoms): 322 to 434 s each on 16 vCPUs (AMD EPYC)."]}